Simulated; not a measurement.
{"property": "energy of a planar fault", "host": "InAs", "host_structure": "wurtzite", "fault": "inversion domain boundary of the type IDB* on (1 0 -1 0)", "series": ["The inversion domain boundary of the type IDB* on (1 0 -1 0) in wurtzite crystals", "Planar faults in wurtzite InAs"], "definition": "The energy is the excess over the perfect crystal, for each unit of the fault's area. The two elements change places across the boundary, and one side is shifted by c/2, so that as built no like atoms bond.", "method": "r²SCAN, with plane waves and PAW, in a periodic cell of 64 atoms with no vacuum, and two boundaries in its 60 Å. The learned potential PET-MAD relaxed 4 shaken starts, and 4 in cells doubled in the plane. r²SCAN relaxed the ideal structure, the potential's lowest and a shake of the best, with the atoms and the cell's third vector free. No atom was added or removed. The plane waves faded out smoothly about a cutoff of 390 eV, with Gaussian smearing of 0.01 eV, and energies are taken to zero width. It was relaxed on 6×4×1 k-points, and its energy is on 11×7×1. The DFT code's search for lower electronic states ran on each final structure, and included magnetic ones. HSE06, PBEsol and LDA repeated it as single points on r²SCAN's structures, at 300, 300 and 300 eV. The structures were scaled by 0.996 for PBEsol and 0.986 for LDA, which brings the pure host to that functional's own volume. HSE06 took the coarser mesh, and its energies add r²SCAN's change from that to the finer one. TASK gave band edges alone. There is no spin–orbit coupling, and no vibration or temperature. Neighbours are listed out to 3.22 Å, or to 1.22 times the nearest one's distance if that is more.", "known_errors": "Boundaries of this sort haven't been checked against measurements. Cells half as long again moved 14 faults' energies by 1.2 mJ/m² (0.5%) on average, and at most by 9 (2.5%). A search with about three times the starts changed none of 19 boundaries drawn at random.", "fault_energy_mJ_per_m2": {"r2SCAN": 152, "HSE06": 145, "PBEsol": 143, "LDA": 158}, "agreement": "The methods agree on the sign. They span 15, or 10% of their mean size.", "band_edges": {"about": "These are one-electron levels of the repeated cell, with no exciton. Each shift is from the perfect crystal's edge, aligned by the atoms' potentials midway between faults, and a narrowing over the gap means that the bands overlap. r²SCAN looked for the edges at the crystal's valleys and along lines of the plane's zone, and the other functionals took its best k-points, which are in the cell's first two reciprocal vectors. A share is a level's within 4 Å of a fault's middle, where 25% of the atoms lie. A level that the fault binds weakly or repels depends on the faults' spacing. A shift away from the gap comes from the repetition, and a lone fault has none. Against 12 measured falls of an exciton's energy at stacking faults, HSE06's narrowing had a median error of 23% (0.03 eV). It was within 15% for six of seven faults in 4H-SiC and 78% too large for the (4,1) fault, and 31 to 52% too small in GaN, ZnO and GaAs. Other boundaries' levels weren't checked. Cells half as long again moved five narrowings by 0.02 eV (14%) on average, and more than doubled 3C-SiC's, which is polar.", "HSE06": {"perfect_gap_eV": 0.387, "narrowing_eV": -0.032, "last_filled_level": {"shift_eV": -0.011, "share_near_a_fault": 0.26, "k_in_the_plane": [0.0, 0.0]}, "first_empty_level": {"shift_eV": 0.021, "share_near_a_fault": 0.23, "k_in_the_plane": [0.0, 0.0]}}, "r2SCAN": {"perfect_gap_eV": 0.139, "narrowing_eV": -0.027, "last_filled_level": {"shift_eV": -0.01, "share_near_a_fault": 0.26, "k_in_the_plane": [0.0, 0.0]}, "first_empty_level": {"shift_eV": 0.017, "share_near_a_fault": 0.23, "k_in_the_plane": [0.0, 0.0]}}, "TASK": {"perfect_gap_eV": 0.74, "narrowing_eV": -0.029, "last_filled_level": {"shift_eV": -0.004, "share_near_a_fault": 0.27, "k_in_the_plane": [0.0, 0.0]}, "first_empty_level": {"shift_eV": 0.025, "share_near_a_fault": 0.23, "k_in_the_plane": [0.0, 0.0]}}, "agreement_on_the_narrowing": "The methods agree on the sign. They span 0.005, or 17% of their mean size."}, "at_the_fault_r2SCAN": {"energy_for_each_cell_of_the_plane_meV": 289.1, "area_of_that_cell_ang2": 30.54, "on_the_coarser_mesh_mJ_per_m2": 152, "expansion_along_the_normal_ang": 0.094, "nearest_inequivalent_atoms": [{"element": "In", "height_ang": -5.04, "neighbours_ang": "3 As at 2.643, 1 As at 2.650", "bader_charge_e": 0.85}, {"element": "As", "height_ang": -5.01, "neighbours_ang": "2 In at 2.644, 2 In at 2.649", "bader_charge_e": -0.85}, {"element": "As", "height_ang": -2.56, "neighbours_ang": "2 In at 2.628, 1 In at 2.637, 1 In at 2.644", "bader_charge_e": -0.85}, {"element": "In", "height_ang": -2.52, "neighbours_ang": "2 As at 2.627, 1 As at 2.637, 1 As at 2.649", "bader_charge_e": 0.86}, {"element": "In", "height_ang": -1.37, "neighbours_ang": "2 As at 2.628, 1 As at 2.657, 1 As at 2.670", "bader_charge_e": 0.85}, {"element": "As", "height_ang": -1.29, "neighbours_ang": "2 In at 2.627, 1 In at 2.657, 1 In at 2.670", "bader_charge_e": -0.87}]}, "starts_on_the_coarser_mesh_r2SCAN": [{"start": "the ideal structure", "atoms": 64, "energy_mJ_per_m2": 152, "sideways_move_from_the_ideal_ang": 0.13, "ended": "as the one given"}, {"start": "the potential's lowest", "atoms": 64, "energy_mJ_per_m2": 152, "sideways_move_from_the_ideal_ang": 0.12}, {"start": "a shake of the best", "atoms": 64, "energy_mJ_per_m2": 152, "sideways_move_from_the_ideal_ang": 0.13}], "perfect_crystal_r2SCAN": {"space_group": "P6_3mc (186)", "unstrained_cell_to_which_the_indices_refer": {"a_ang": 4.311, "b_ang": 4.311, "c_ang": 7.084, "alpha": 90.0, "beta": 90.0, "gamma": 120.0}, "bulk_modulus_at_fixed_shape_and_sites_GPa": 57, "unstrained_gap_eV": 0.14, "atoms": [{"element": "In", "neighbours_ang": "3 As at 2.643, 1 As at 2.652", "bader_charge_e": 0.86}, {"element": "As", "neighbours_ang": "3 In at 2.643, 1 In at 2.652", "bader_charge_e": -0.86}]}, "structure_r2SCAN": {"space_group": "Pbam (55)", "cell_ang": [[4.311, 0.0, 0.0], [0.0, 7.085, 0.0], [0.0, 0.0, 59.918]], "atoms_ang": ["In 0.000 7.010 1.154", "As 0.000 4.358 1.147", "In 2.155 3.468 2.390", "As 2.155 0.816 2.398", "In 2.155 7.011 4.888", "As 2.155 4.359 4.878", "In 0.000 3.468 6.121", "As 0.000 0.816 6.133", "In 0.000 7.012 8.625", "As 0.000 4.360 8.608", "In 2.155 3.464 9.845", "As 2.155 0.814 9.873", "In 2.155 7.010 12.368", "As 2.155 4.373 12.328", "In 0.000 3.443 13.511", "As 0.000 0.788 13.596", "As 0.000 3.626 16.174", "In 0.000 0.970 16.260", "As 2.155 7.125 17.442", "In 2.155 4.489 17.403", "As 2.155 3.599 19.897", "In 2.155 0.950 19.925", "As 0.000 7.138 21.162", "In 0.000 4.486 21.146", "As 0.000 3.598 23.637", "In 0.000 0.946 23.650", "As 2.155 7.139 24.892", "In 2.155 4.487 24.883", "As 2.155 3.598 27.373", "In 2.155 0.946 27.380", "As 0.000 7.140 28.623", "In 0.000 4.488 28.617", "As 0.000 3.597 31.106", "In 0.000 0.946 31.113", "As 2.155 7.140 32.357", "In 2.155 4.488 32.349", "As 2.155 3.597 34.838", "In 2.155 0.945 34.847", "As 0.000 7.140 36.092", "In 0.000 4.488 36.080", "As 0.000 3.596 38.567", "In 0.000 0.943 38.584", "As 2.155 7.142 39.832", "In 2.155 4.492 39.804", "As 2.155 3.583 42.287", "In 2.155 0.946 42.327", "As 0.000 7.168 43.555", "In 0.000 4.513 43.470", "In 0.000 6.986 46.219", "As 0.000 4.330 46.133", "In 2.155 3.467 47.362", "As 2.155 0.831 47.401", "In 2.155 7.006 49.884", "As 2.155 4.357 49.857", "In 0.000 3.470 51.105", "As 0.000 0.818 51.121", "In 0.000 7.010 53.609", "As 0.000 4.358 53.596", "In 2.155 3.468 54.842", "As 2.155 0.817 54.851", "In 2.155 7.010 57.339", "As 2.155 4.358 57.332", "In 0.000 3.468 58.576", "As 0.000 0.816 58.582"]}, "run_times": ["r²SCAN relaxation of the perfect crystal, in the DFT code (4 atoms): 15 s on 8 vCPUs (AMD EPYC).", "a search of a boundary's structures on the learned potential PET-MAD (64 atoms): 42 s on 16 vCPUs (AMD EPYC).", "r²SCAN relaxation of a fault, with single points of it and of the perfect crystal, in the DFT code (64 atoms): 2,123 s on 16 vCPUs (Intel Xeon).", "HSE06 single points on r²SCAN's structures, in the DFT code (64 atoms): 2,363 s on 16 vCPUs (Intel Xeon).", "PBEsol search for the perfect crystal's volume, in the DFT code (4 atoms): 21 s on 8 vCPUs (Intel Xeon).", "PBEsol single points on r²SCAN's structures, in the DFT code (64 atoms): 198 s on 16 vCPUs (Intel Xeon).", "LDA search for the perfect crystal's volume, in the DFT code (4 atoms): 19 s on 8 vCPUs (Intel Xeon).", "LDA single points on r²SCAN's structures, in the DFT code (64 atoms): 164 s on 16 vCPUs (AMD EPYC).", "TASK single points on r²SCAN's structures, in the DFT code (64 atoms): 515 s on 16 vCPUs (AMD EPYC)."]}